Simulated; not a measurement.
{"formula": "Cs3CeEr2S6", "space_group": "C2/m", "property": "band gap", "method": {"name": "HSE06, without phonons or spin–orbit coupling", "program": "our DFT code", "known_error": "We have no test on such magnets, and in our tests on 44 magnetic insulators of 3d metals HSE06 missed the measured gap by 0.7 eV on average."}, "notes": ["Whether the gap is direct is judged in the zone of the magnetic cell, which is twice as large as the crystal's primitive cell and folds its bands.", "Real 4f levels can lie within the gap, and absorb light below it.", "The remaining notes are on the crystal's structure and ground state.", "Er is calculated as trivalent, with its 4f electrons held in the core, so their moment and levels are left out. Its PAW file is pslibrary's, regenerated with an added f projector that was set by agreement with VASP.", "r²SCAN leaves the 4f electron of trivalent Ce at the Fermi level, which can make an insulator a metal. A partly filled 4f shell has several states in r²SCAN, and a calculation can end in one that is up to 0.1 eV per atom above the lowest.", "r²SCAN+rVV10 can choose the wrong magnetic order, or give one to a crystal that really has none."], "structure": {"cell": {"a": 7.094, "b": 12.287, "c": 8.355, "beta": 106.44}, "sites": [["Cs", "2a", 0, 0, 0], ["Cs", "4g", 0, 0.3351, 0], ["Ce", "2d", 0, 0.5, 0.5], ["Er", "4h", 0, 0.1668, 0.5], ["S", "4i", 0.2148, 0, 0.6826], ["S", "8j", 0.2342, 0.327, 0.6835]], "relaxed_in": "r²SCAN+rVV10", "starting_structure": "a calculated one from the Alexandria database"}, "values": {"band_gap_eV": 2.79, "gap_type": "direct", "least_direct_gap_eV": 2.79}, "ground_state": {"method": "r²SCAN+rVV10", "program": "our DFT code", "energy_above_hull_meV_per_atom": 9, "band_gap_eV": 0.6, "magnetic_order_without_the_4f_moments_of_Er": "antiferromagnetic"}, "run_times": {"this_property": ["Our DFT code, HSE06 single point with band energies (24 atoms, 12 k-points, bands at 6 k-points, spin-polarised): 12 min on 32 vCPUs (Intel Xeon)."]}}